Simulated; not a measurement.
{"formula": "BaInAlTe4", "space_group": "P4/nbm", "property": "band gap", "method": {"name": "HSE06, without phonons or spin–orbit coupling, but for the values that name the coupling", "program": "dft", "known_error": "In our tests on 150 semiconductors to which it gave 1 to 4 eV, HSE06 missed the measured gap by 0.3 eV on average, and was up to about 1 eV too narrow in ionic ones."}, "notes": ["HSE06's band edges were sought on its k-mesh, at points where the ground state's bands lie at or near their edges, and where its own levels pointed to a narrower gap. So a place that symmetry doesn't fix is usually taken from those bands, and is only rough.", "The change that spin–orbit coupling makes to the gap is from HSE06 made self-consistent with it.", "In our tests on 16 gaps under 4 eV, HSE06 with the coupling was 0.2 eV narrower than measured on average, and it can be 1 eV narrower in an ionic crystal.", "Coordinates of k are in the reciprocal axes of the conventional cell."], "structure": {"origin_choice": 2, "cell": {"a": 8.606, "c": 7.01}, "sites": [["Ba", "2a", 0.25, 0.25, 0], ["In", "2d", 0.75, 0.25, 0.5], ["Al", "2c", 0.75, 0.25, 0], ["Te", "8m", 0.0786, 0.9214, 0.2345]], "relaxed_in": "r²SCAN+rVV10", "starting_structure": "a calculated one, made by putting other elements into a structure from the Materials Project or the Crystallography Open Database and relaxing it with the learned potential PET-OMat"}, "values": {"band_gap_eV": 1.66, "gap_type": "indirect", "valence_top_at": "near k = (0.11, 0.11, 0)", "conduction_bottom_at": "Z", "least_direct_gap_eV": 1.83, "least_direct_gap_at": "Γ", "band_gap_with_spin_orbit_eV": 1.36, "least_direct_gap_with_spin_orbit_eV": 1.53}, "ground_state": {"method": "r²SCAN+rVV10", "program": "dft", "energy_above_hull_meV_per_atom": 3, "band_gap_eV": 1.3, "band_gap_with_spin_orbit_eV": 1.04, "magnetic_order": "none"}, "run_times": {"this_property": ["HSE06 single point with band energies, 2 runs (14 atoms): 14 s (8 k-points, bands at 1 k-point) and 35 s (36 k-points, bands at 5 k-points) on 16 vCPUs (AMD EPYC).", "HSE06+SOC single point with band energies (14 atoms, 8 k-points, bands at 1 k-point): 41 s on 32 vCPUs (AMD EPYC).", "Together these used 35 vCPU-minutes."]}}